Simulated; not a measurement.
{"formula": "C20H12N4NiS8", "space_group": "P-1", "property": "plasma frequency and Fermi velocity", "method": {"name": "r²SCAN+rVV10", "program": "The DFT code and BoltzTraP2 26.3.1", "known_error": "In our tests on 28 metals, its plasma frequencies missed the measured ones by 13% in the median and were mostly too high, most of all in the magnets Fe and FeSn, at 1.7 and 2.6 times the measured."}, "notes": ["BoltzTraP2 interpolated the bands from 292 irreducible k-points. The sums over the Fermi surface are at 300 K, without spin–orbit coupling. The plasma frequency is Drude's, unscreened. All electrons are taken to have one mean free path λ, which isn't calculated. Correlations that make electrons heavier are left out.", "These are the figures of the magnetic order that is given, and can change much with that order.", "The remaining notes are on the crystal's structure and ground state.", "Without a U, r²SCAN+rVV10 can turn an insulating salt or complex with moments into a metal.", "r²SCAN+rVV10 can give a metal moments that are too large, or that the real one lacks, and can choose the wrong order."], "caution": "Some of these results are doubtful; see the notes after them.", "structure": {"cell": {"a": 5.805, "b": 7.655, "c": 13.15, "alpha": 104.99, "beta": 97.08, "gamma": 95.77}, "sites": [["Ni", "1a", 0, 0, 0], ["C", "2i", 0.0501, 0.5304, 0.0533], ["C", "2i", 0.1082, 0.1077, 0.3495], ["C", "2i", 0.1196, 0.0955, 0.2415], ["C", "2i", 0.1316, 0.5968, 0.2558], ["C", "2i", 0.149, 0.621, 0.3729], ["C", "2i", 0.3147, 0.1755, 0.2116], ["C", "2i", 0.3238, 0.6782, 0.2286], ["C", "2i", 0.3944, 0.7343, 0.4175], ["C", "2i", 0.5083, 0.2769, 0.2864], ["C", "2i", 0.5057, 0.7738, 0.3226], ["N", "2i", 0.1064, 0.12, 0.4391], ["N", "2i", 0.3302, 0.6375, 0.6545], ["H", "2i", 0.0098, 0.6924, 0.4061], ["H", "2i", 0.1314, 0.49, 0.3919], ["H", "2i", 0.3275, 0.2799, 0.684], ["H", "2i", 0.3773, 0.8612, 0.4752], ["H", "2i", 0.4578, 0.08, 0.6704], ["H", "2i", 0.5058, 0.6592, 0.458], ["S", "2i", 0.0908, 0.5161, 0.846], ["S", "2i", 0.1129, 0.0199, 0.854], ["S", "2i", 0.326, 0.657, 0.0954], ["S", "2i", 0.3277, 0.1552, 0.0795]], "relaxed_in": "r²SCAN+rVV10", "starting_structure": "a measured one from the Crystallography Open Database"}, "values": {"plasma_frequency_eV": 0.32, "rms_fermi_velocity_1e5_m_per_s": 0.68, "resistivity_times_mean_free_path_1e-16_ohm_m2": 389, "lowest_plasma_frequency_eV": 0.02, "highest_plasma_frequency_eV": 0.5, "resistivity_times_mean_free_path_along_best_axis_1e-16_ohm_m2": 184, "resistivity_times_mean_free_path_along_worst_axis_1e-16_ohm_m2": null}, "ground_state": {"method": "r²SCAN+rVV10", "program": "dft", "energy_above_hull_meV_per_atom": 320, "magnetic_order": "antiferromagnetic"}, "notes_on_the_results": {"notes": ["The plasma frequency is 0.50 eV along a, 0.23 at 7° from b and 0.02 normal to the ab plane, with a root mean square of 0.32. On their own k-mesh, these sums have 0.10 states per eV and atom at the Fermi level.", "The resistivity times λ is 184 × 10⁻¹⁶ Ω m² at 3° from a, 447 at 9° from b and 25000 normal to the ab plane, with a harmonic mean of 389. A product of over 999 isn't given as a value, since it is only rough, and the k-mesh's noise can make it far too low.", "A plasma frequency under 0.2 eV may be mostly the k-mesh's noise.", "In this method it has few carriers, whose number rests on a slight overlap of the bands, so these figures are only rough.", "The remaining notes are on the crystal's structure and ground state.", "Its volume ends 6% smaller than in the measured structure from which it began. The calculation leaves out thermal and zero-point expansion."]}, "run_times": {"this_property": ["r²SCAN+rVV10 single point with band energies, 5 runs (90 atoms, 96 k-points, spin-polarised): from 2.9 min (bands at 37 k-points) to 6.8 min (bands at 320 k-points) on 16 vCPUs (AMD EPYC), summing to 24 min.", "BoltzTraP2, band interpolation and Boltzmann transport, 3 runs (90 atoms, 8 bands): from 2 s (37 irreducible k-points) to 2 s (292 irreducible k-points) on 4 vCPUs (AMD EPYC), summing to 6 s.", "Together these used 6.4 vCPU-hours."]}}